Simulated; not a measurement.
{"formula": "Ti7Sn3O20", "space_group": "Cmmm", "property": "Seebeck coefficient against doping and temperature", "of": {"carriers": "electrons"}, "method": {"name": "Boltzmann equation at a constant relaxation time, on r²SCAN's bands with spin–orbit coupling", "program": "The DFT code and BoltzTraP2 26.3.1", "known_error": "In our only tests with gaps over 1 eV in r²SCAN, on three oxides and TiCoSb, whose gaps reach 2.2 eV, it fell short of all 14 measured coefficients, typically by a third. Our checks add no k-points between the lines that a note describes, so a value can occasionally be off by several times what they show, above all where many bands cross near an edge, as in a supercell."}, "notes": ["Each mass is that of one parabolic band with as many electrons and the same conductivity or Seebeck coefficient.", "The values without an axis are for grains of all orientations side by side.", "While one sign of carrier conducts, the coefficient depends on how the relaxation time changes with energy, and not on its length. The second set of values has scattering in proportion to the density of states, which in doped crystals missed measurements by more, nearly always falling short, and sometimes had the wrong sign.", "The highest power factor is sought among the dopings of 10¹⁷ to 10²¹ per cm³ that give the coefficient the carriers' own sign, and leave the Fermi level within 0.5 eV of the gap.", "Doping only moves the Fermi level in the static crystal's bands, which is crude at 10²¹ per cm³. Phonon drag and polarons are left out, and whether the crystal can be so doped or so heated isn't calculated.", "The remaining notes are on the crystal's structure and ground state.", "The gap in r²SCAN is typically 20 to 30% too narrow, by our tests."], "structure": {"cell": {"a": 6.573, "b": 6.572, "c": 15.153}, "sites": [["Ti", "2a", 0, 0, 0], ["Ti", "4k", 0, 0, 0.4005], ["Ti", "4l", 0, 0.5, 0.0971], ["Ti", "4l", 0, 0.5, 0.2982], ["Sn", "2c", 0.5, 0, 0.5], ["Sn", "4k", 0, 0, 0.2], ["O", "4g", 0.3055, 0, 0], ["O", "4j", 0, 0.1879, 0.5], ["O", "8n", 0, 0.1994, 0.0951], ["O", "8n", 0, 0.2005, 0.3036], ["O", "8o", 0.2998, 0, 0.3956], ["O", "8o", 0.312, 0, 0.1984]], "relaxed_in": "r²SCAN", "starting_structure": "a calculated one from the Materials Project"}, "values": {"net_doping_per_cm3": [1e+18, 1e+19, 1e+20, 1e+21], "seebeck_coefficient_microvolt_per_K": {"300 K": [-529, -333, -152, -38], "600 K": [-624, -426, -235, -87], "900 K": [-688, -490, -295, -129]}, "seebeck_coefficient_with_scattering_by_density_of_states_microvolt_per_K": {"300 K": [-475, -280, -105, 12], "600 K": [-561, -363, -172, -12], "900 K": [-615, -417, -222, -45]}, "seebeck_coefficient_by_axis_microvolt_per_K": {"a": {"300 K": [-528, -332, -153, -62], "600 K": [-635, -438, -248, -107], "900 K": [-702, -504, -310, -140]}, "b": {"300 K": [-523, -326, -146, -45], "600 K": [-627, -429, -240, -122], "900 K": [-716, -518, -327, -180]}, "c": {"300 K": [-531, -334, -154, -18], "600 K": [-616, -418, -225, -60], "900 K": [-670, -471, -276, -102]}}, "conductivity_over_relaxation_time_1e18_per_ohm_m_s": {"300 K": [0.023, 0.23, 2.2, 15], "600 K": [0.02, 0.2, 1.9, 13], "900 K": [0.015, 0.15, 1.5, 11]}, "conductivity_over_relaxation_time_by_axis_1e18_per_ohm_m_s": {"a": {"300 K": [0.023, 0.23, 2.2, 17], "600 K": [0.02, 0.2, 1.9, 16], "900 K": [0.016, 0.16, 1.6, 13]}, "b": {"300 K": [0.009, 0.089, 0.83, 5.2], "600 K": [0.0073, 0.072, 0.69, 5.0], "900 K": [0.006, 0.06, 0.58, 4.9]}, "c": {"300 K": [0.038, 0.38, 3.7, 22], "600 K": [0.032, 0.32, 3.0, 18], "900 K": [0.023, 0.23, 2.2, 14]}}, "undoped_seebeck_coefficient_microvolt_per_K": {"900 K": -124}, "undoped_seebeck_coefficient_with_scattering_by_density_of_states_microvolt_per_K": {"900 K": -278}, "undoped_seebeck_coefficient_by_axis_microvolt_per_K": {"a": {"900 K": -48}, "b": {"900 K": 608}, "c": {"900 K": -738}}, "undoped_conductivity_over_relaxation_time_1e18_per_ohm_m_s": {"900 K": 1.1e-05}, "undoped_conductivity_over_relaxation_time_by_axis_1e18_per_ohm_m_s": {"a": {"900 K": 1.2e-05}, "b": {"900 K": 8.4e-06}, "c": {"900 K": 1.2e-05}}, "undoped_carriers_of_each_sign_per_cm3": {"900 K": 390000000000000.0}, "fermi_level_above_the_conduction_band_bottom_eV": {"300 K": [-0.09, -0.03, 0.05, 0.22], "600 K": [-0.25, -0.13, 0.0, 0.19], "900 K": [-0.44, -0.26, -0.07, 0.15]}, "conductivity_mass_in_electron_masses": {"300 K": [1.2, 1.2, 1.3, 1.9], "600 K": [1.4, 1.4, 1.5, 2.2], "900 K": [1.9, 1.9, 1.9, 2.6]}, "seebeck_mass_in_electron_masses": {"300 K": [1.3, 1.3, 1.3, 1.3], "600 K": [1.4, 1.4, 1.4, 1.5], "900 K": [1.5, 1.5, 1.5, 1.7]}, "highest_power_factor_over_relaxation_time_1e10_W_per_m_K2_s": {"300 K": 5.2, "600 K": 12, "900 K": 19}, "doping_at_that_power_factor_per_cm3": {"300 K": 1e+20, "600 K": 3e+20, "900 K": 6e+20}, "seebeck_coefficient_at_that_power_factor_microvolt_per_K": {"300 K": -137, "600 K": -155, "900 K": -162}, "gap_of_these_bands_eV": 2.11}, "ground_state": {"method": "r²SCAN", "program": "dft", "energy_above_hull_meV_per_atom": 37, "magnetic_order": "none"}, "notes_on_the_results": {"notes": ["The bands have a gap of 2.11 eV, against a gap of 2.11 eV without spin–orbit coupling.", "The sums count the calculated bands' states within 1.2 eV of the band edges, with BoltzTraP2's limit on the Fermi function's argument (fd._FD_XMAX) set to 60. For the second set, our script finds the mean squared velocity at each energy in bins of 0.005 meV, on up to eight randomly shifted k-meshes.", "BoltzTraP2 interpolated the bands from 414 k-points that symmetry leaves distinct, and misses further points near the edges by about 1 meV. The crystal's lattice planes lie up to 15.2 Å apart, so each k-point near a band edge was put on a line of 16 across the zone, at right angles to those planes. As a check, the sums were repeated with lines of half as many, and with a Fourier series that is smoother from one line to the next, each time with other random shifts. That changes the given tables of Seebeck coefficients and conductivities by 4% or less, with a coefficient's size taken as at least 86 μV/K and at most 500.", "The undoped values hang on the gap, and the coefficient above all on the assumption that electrons and holes have the same relaxation time. At 900 K they hold only for a perfect crystal, since a real one's defects can outnumber so few carriers. At 300 and 600 K so few carriers cross the gap that they aren't given."]}, "run_times": {"this_property": ["r²SCAN+SOC single point with band energies, 3 runs (30 atoms, 32 k-points): from 35 s (bands at 32 k-points) to 78 s (bands at 62 k-points) on 16 vCPUs, summing to 2.5 min.", "r²SCAN+SOC single point with band energies, 3 runs (30 atoms, 32 k-points): from 88 s (bands at 111 k-points) to 6.8 min (bands at 110 k-points) on 16 vCPUs (Intel Xeon), summing to 12 min.", "BoltzTraP2, band interpolation and Boltzmann transport, 3 runs (30 atoms, 24 bands): from 25 s (223 irreducible k-points) to 39 s (414 irreducible k-points) on 4 vCPUs (AMD EPYC), summing to 99 s.", "Together these used 4.1 vCPU-hours."]}}